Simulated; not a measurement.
{"formula": "Gd2TiMoO8", "space_group": "I-4", "property": "Mössbauer parameters", "of": {"nucleus": "155Gd"}, "method": {"name": "r²SCAN", "program": "dft", "known_error": "In our tests its isomer shifts missed 17 measured ones by 0.02 mm/s on average, of a range of 0.7."}, "notes": ["The parameters are for atoms at rest. Velocities are for the γ ray of 86.5 keV. The coupling is eQVzz, for the ground level's tabulated quadrupole moment Q of +1270 mb (Stone, IAEA, INDC(NDS)-0833, 2021). A site's number counts its element's sites in the structure's order.", "The isomer shift is against a source in SmPd₃, from the density at the nucleus by a straight line that is fitted to the measured shifts of 17 sites. Thirteen of those sites are in closely related silicides, and none is in an oxide. In our tests on three metals, Vzz was 0.4 to 1.6 times the measured one.", "Spin–orbit coupling is left out, which can move the gradients at and beside Gd. In our tests it moved some heavy elements' by next to nothing, and Bi's in Bi₂Se₃ by over half.", "The gradients are those of the magnetic state, whose order, uneven filling of the orbitals or slight distortion can give a site a gradient or an asymmetry that the structure's symmetry forbids.", "The remaining notes are on the crystal's structure and ground state.", "The gap in r²SCAN is typically 20 to 30% too narrow, by our tests.", "r²SCAN can choose the wrong magnetic order, or give one to a crystal that really has none."], "structure": {"cell": {"a": 5.187, "c": 11.177}, "sites": [["Gd", "2a", 0, 0, 0], ["Gd", "2c", 0, 0.5, 0.25], ["Ti", "2b", 0, 0, 0.5], ["Mo", "2d", 0, 0.5, 0.75], ["O", "8g", 0.1574, 0.2537, 0.8333], ["O", "8g", 0.1659, 0.7488, 0.4121]], "relaxed_in": "r²SCAN", "starting_structure": "a guess, made by putting other elements into another crystal's structure, and relaxing or resizing it with learned potentials"}, "values": {"sites": {"Gd1": {"isomer_shift_mm_per_s": 0.56, "quadrupole_coupling_mm_per_s": 0.54, "Vzz_1e21_V_per_m2": 1.22, "asymmetry": 0, "Vzz_axis": "along c"}, "Gd2": {"isomer_shift_mm_per_s": 0.56, "quadrupole_coupling_mm_per_s": -6.0, "Vzz_1e21_V_per_m2": -13.6, "asymmetry": 0, "Vzz_axis": "along c"}}, "mean_isomer_shift_mm_per_s": 0.56}, "ground_state": {"method": "r²SCAN", "program": "dft", "energy_above_hull_meV_per_atom": 0, "magnetic_order": "ferrimagnetic"}, "notes_on_the_results": {"notes": ["No hyperfine field is given, since in our tests at Eu and Gd its contact part was 3 to 8 times the whole measured field.", "The remaining notes are on the crystal's structure and ground state.", "Its opposed Gd moments are equal, as in an antiferromagnet, and it counts as ferrimagnetic only because no symmetry relates their sites."]}, "run_times": {"this_property": ["r²SCAN single point with electric field gradients (12 atoms, 256 k-points, spin-polarised): 1.8 min on 4 vCPUs (Intel Xeon)."]}}